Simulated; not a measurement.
{"formula": "ScNbCo2", "space_group": "P4/mmm", "property": "plasma frequency and Fermi velocity", "method": {"name": "r²SCAN", "program": "The DFT code and BoltzTraP2 26.3.1", "known_error": "In our tests on 28 metals, its plasma frequencies missed the measured ones by 13% in the median and were mostly too high, most of all in the magnets Fe and FeSn, at 1.7 and 2.6 times the measured."}, "notes": ["BoltzTraP2 interpolated the bands from 5216 irreducible k-points. The sums over the Fermi surface are at 300 K, without spin–orbit coupling. The plasma frequency is Drude's, unscreened. All electrons are taken to have one mean free path λ, which isn't calculated. Correlations that make electrons heavier are left out.", "These are the figures of the magnetic order that is given, and can change much with that order.", "The remaining notes are on the crystal's structure and ground state.", "r²SCAN can give a metal moments that are too large, or that the real one lacks, and can choose the wrong order."], "values": {"plasma_frequency_eV": 3.53, "rms_fermi_velocity_1e5_m_per_s": 3.78, "resistivity_times_mean_free_path_1e-16_ohm_m2": 16.5, "lowest_plasma_frequency_eV": 2.69, "highest_plasma_frequency_eV": 3.88, "resistivity_times_mean_free_path_along_best_axis_1e-16_ohm_m2": 13.8, "resistivity_times_mean_free_path_along_worst_axis_1e-16_ohm_m2": 27.3, "spin_polarisation_of_current_percent": 44}, "structure": {"cell": {"a": 3.091, "c": 6.342}, "sites": [["Sc", "1a", 0, 0, 0], ["Nb", "1b", 0, 0, 0.5], ["Co", "2h", 0.5, 0.5, 0.2684]], "relaxed_in": "r²SCAN", "starting_structure": "a calculated one from the Alexandria database"}, "ground_state": {"method": "r²SCAN", "program": "dft", "energy_above_hull_meV_per_atom": 0, "magnetic_order": "ferromagnetic"}, "notes_on_the_results": {"notes": ["The plasma frequency is 3.88 eV in the ab plane and 2.69 along c, with a root mean square of 3.53.", "The resistivity times λ is 13.8 × 10⁻¹⁶ Ω m² in the ab plane and 27.3 along c, with a harmonic mean of 16.5.", "The mean plasma frequency is 3.00 eV for the majority spin and 1.87 eV for the minority spin, which add in squares. In these sums the two spins have 0.42 and 0.08 states per eV and atom, with root-mean-square velocities of 3.50 and 5.03 × 10⁵ m/s. With one relaxation time, the current's spin polarisation is 44%, in favour of the majority spin."]}, "run_times": {"this_property": ["r²SCAN single point with band energies, 14 runs (4 atoms, 3,468 k-points, spin-polarised): from 8 s to 21 s (both of those: bands at 320 k-points) on 16 vCPUs, summing to 3.0 min.", "BoltzTraP2, band interpolation and Boltzmann transport, 4 runs (4 atoms, 7 bands): from 6 s (126 irreducible k-points) to 30 s (1,928 irreducible k-points) on 4 vCPUs (Intel Xeon), summing to 53 s.", "BoltzTraP2, band interpolation and Boltzmann transport (4 atoms, 7 bands, 5,216 irreducible k-points): 1.9 min on 32 vCPUs (Intel Xeon).", "Together these used 1.9 vCPU-hours."]}}